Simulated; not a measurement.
{"formula": "La3Zn4In2", "space_group": "C2/m", "property": "orbital make-up of the electronic states", "method": {"name": "r²SCAN, with Löwdin's projections of the states", "program": "our DFT code", "known_error": "In our tests on 61 crystals, our DFT code and VASP agreed within 0.05 eV on a centre and 1 point on a share nine times in ten, but another choice of orbitals often changes a share by 10 to 60% of itself, and typically moves a centre by 0.1 eV, or by 0.3 for an early metal's d and 0.7 for a metal's p."}, "notes": ["Our DFT code projects the states on free atoms' orbitals, made orthogonal by Löwdin's method, and our own script averages over energy, so counts and shares are approximate.", "A shell's centre is the mean energy of the middle 80% of its filled states, over all its element's atoms, and its marks are the means around their 10% and 90% points. Its count includes its share of the bonds, so a formally empty shell has one too.", "In our tests against measurement (in arXiv:1505.05245 and arXiv:2007.11150), r²SCAN put the d states of Zn and Cd 1.6 to 3.2 eV too high.", "Energies are from the Fermi level, and states are counted down to −12 eV, or −17 for La 5d, Zn 3d, In 5s and In 5p. A shell may have gaps between its marks, so its centre is a mean and needn't be a level. Weight in a distant band can pull a mark far out, and the centre too.", "Densities of states are of both spins, and are converged to about 5%, except beside narrow peaks and in dips. Those at the Fermi level are averaged over about 0.1 eV, so beside a steep edge they take in its tail.", "The rest of the states lies in shells that aren't named, such as most elements' outer s, or in no orbital, as between the atoms. Most metals' empty p shells aren't projected on, so their neighbours' counts and shares take in part of that weight.", "The d shell of La is wide enough to take in part of the neighbours' states, so its weight in the filled states and at the Fermi level can be too high.", "The f shell of La is empty in the free atom, so its count is mixed in from other states, and its weight in the filled states and at the Fermi level depends much on the projection.", "These states are calculated without spin–orbit coupling, which would split In 5p."], "caution": "The crystal's structure or ground state is in some doubt; see the notes after the results.", "structure": {"cell": {"a": 11.266, "b": 4.71, "c": 9.055, "beta": 110.76}, "sites": [["La", "2a", 0, 0, 0], ["La", "4i", 0.3396, 0, 0.3244], ["Zn", "4i", 0.0736, 0, 0.4157], ["Zn", "4i", 0.2805, 0, 0.9552], ["In", "4i", 0.3758, 0, 0.7119]], "relaxed_in": "r²SCAN", "starting_structure": "a calculated one from the Alexandria database"}, "values": {"filled_shells": {"La 5d": {"electrons_per_atom": 2.5, "centre_eV": -1.83, "lower_mark_eV": -5.5, "upper_mark_eV": -0.2}, "La 4f": {"electrons_per_atom": 0.1, "centre_eV": -1.17, "lower_mark_eV": -4.2, "upper_mark_eV": -0.2}, "Zn 3d": {"electrons_per_atom": 9.9, "centre_eV": -7.24, "lower_mark_eV": -7.5, "upper_mark_eV": -7.0}, "In 5s": {"electrons_per_atom": 1.3, "centre_eV": -5.54, "lower_mark_eV": -7.4, "upper_mark_eV": -2.7}, "In 5p": {"electrons_per_atom": 2.7, "centre_eV": -1.64, "lower_mark_eV": -4.7, "upper_mark_eV": -0.4}}, "states_at_the_fermi_level_per_eV_per_atom": 0.54, "mean_states_per_eV_per_atom_in_ranges_from_the_fermi_level": {"−1.5 to 0 eV": 0.72, "−0.3 to 0 eV": 0.58, "0 to 0.3 eV": 0.61, "0 to 1.5 eV": 0.58}, "shares_at_the_fermi_level_percent": {"La 5d": 61, "In 5p": 14, "La 4f": 5, "Zn 3d": 1, "the rest": 18}, "states_at_the_fermi_level_per_eV_per_atom_of_its_element": {"La 5d": 1.0, "La 4f": 0.076, "Zn 3d": 0.01, "In 5s": 0.011, "In 5p": 0.35}}, "ground_state": {"method": "r²SCAN", "program": "our DFT code", "energy_above_hull_meV_per_atom": 37, "magnetic_order": "ferromagnetic", "kind_of_order_is_decided_in_this_method": false}, "notes_on_the_results": {"notes": ["Within 1.5 eV of the Fermi level the density of states, per eV and atom and averaged over about 0.1 eV, is highest (0.94) at −0.55 eV. It stays above half of that from −1.58 to +0.83 eV, which reaches beyond those 1.5 eV. Within 1.5 eV of the Fermi level it is lowest (0.47) at +0.85 eV.", "The remaining notes are on the crystal's structure and ground state.", "The magnetic order is undecided, since the lowest states are too close to rank with confidence. DFT often gives a metal weak moments that the real one lacks, so this one's may not be real."]}, "run_times": {"this_property": ["Our DFT code, r²SCAN single point with density of states (9 atoms, 320 k-points, 1,800-point k-mesh for the density of states, spin-polarised): 2.1 min on 16 vCPUs (AMD EPYC)."]}}